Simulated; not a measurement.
{"formula": "SrNiC2", "space_group": "Amm2", "property": "Pockels effect", "method": {"name": "r²SCAN perturbation theory for χ⁽²⁾, the Raman tensors, the Born charges and the vibrations at Γ, in a clamped cell at 0 K and at low optical frequency", "program": "The DFT code, with our own scripts for combining those by Veithen, Gonze and Ghosez's formula", "known_error": "The error of these figures isn't known, since our tests against measurement counted no such run."}, "notes": ["The remaining notes are on the crystal's structure and ground state.", "In an intermetallic compound, boride, carbide or silicide of a transition metal, the gap in r²SCAN can be too wide as well as too narrow."], "caution": "Some of these results are doubtful; see the notes after them.", "values": {"largest_r_pm_per_V": null, "largest_n3r_pm_per_V": null, "largest_n3r_over_the_permittivity_along_the_field_pm_per_V": null}, "structure": {"cell": {"a": 4.01, "b": 4.573, "c": 6.119}, "sites": [["Sr", "2a", 0, 0, 0], ["Ni", "2b", 0.5, 0, 0.3805], ["C", "4e", 0.5, 0.1452, 0.6871]], "relaxed_in": "r²SCAN", "starting_structure": "a calculated one from the Alexandria database"}, "ground_state": {"method": "r²SCAN", "program": "dft", "energy_above_hull_meV_per_atom": 0, "magnetic_order": "none"}, "notes_on_the_results": {"notes": ["This run failed a check, so its figures are only in these notes, as calculated, and aren't given as values. In r²SCAN the gap is only 0.18 eV, under our limit of 0.3 eV, below which a response of third order may be far off. In r²SCAN the least direct gap is only 0.48 eV, under our limit of 0.7 eV, below which a response of third order depends strongly on the gap, and may not be converged.", "The electrons' response keeps r²SCAN's own gap, which is about 0.2 eV on its k-mesh, though a mesh can miss the band edges. The cell is clamped, as above its acoustic resonances, so the part that a piezoelectric strain adds is left out.", "r in pm/V, with its electrons' and its ions' parts in brackets, and x, y and z along a, b and c: r₂₃ = −7.47 (−6.12, −1.35), r₄₂ = −5.49 (−5.35, −0.14), r₁₃ = +3.88 (+2.93, +0.96), r₅₁ = +2.07 (+1.71, +0.36), r₃₃ = −1.88 (−1.84, −0.05), and symmetry gives the rest.", "The largest coefficient for any polarisation of the light and direction of the field is 7.72 pm/V, for light polarised at θ = 63° from z and φ = 90° from x, and a field at θ = 35° from z and φ = 90° from x. The clamped permittivity along that field is 17.2.", "Of that coefficient, taken as positive, the electrons give +6.78 pm/V and the ions +0.95. The ions' largest parts come from the vibrations at 163 cm⁻¹ (+0.50 pm/V, with its kinetic energy 48% on Sr and 44% on Ni), 458 cm⁻¹ (+0.47 pm/V, with 78% on C and 22% on Ni) and 565 cm⁻¹ (+0.18 pm/V, with 100% on C).", "The electrons' refractive index n at low frequency is 2.792 for light polarised along a, 3.413 along b and 3.649 along c. A field E changes the refractive index n by −n³rE/2.", "The product n³r reaches 323 pm/V, for light polarised at θ = 55° from z and φ = 90° from x, and a field at θ = 43° from z and φ = 90° from x. There n is 3.487 and r is 7.63 pm/V, of which the electrons give +6.87 pm/V and the ions +0.76. The ions' largest parts come from the vibrations at 163 cm⁻¹ (+0.38 pm/V, with its kinetic energy 48% on Sr and 44% on Ni) and 458 cm⁻¹ (+0.37 pm/V, with 78% on C and 22% on Ni).", "The ratio of n³r to the clamped permittivity along the field reaches 19.1 pm/V, for about the same light and field as n³r. That permittivity is 16.9."]}, "run_times": {"this_property": ["r²SCAN DFPT Raman tensors and χ⁽²⁾ with their ground state (4 atoms, 6×6×6 k-mesh, 2,548-point k-mesh for the density and further k-points of its own for the field's response): 5.2 min on 16 vCPUs (Intel Xeon).", "r²SCAN DFPT Γ-point phonons, permittivity and Born charges with their ground state (4 atoms, 640 k-points, further k-points of its own for the field's response): 45 s on 16 vCPUs (Intel Xeon).", "Together these used 96 vCPU-minutes."]}}